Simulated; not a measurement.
{"formula": "PbSn3S4", "space_group": "Pm", "property": "Bader charges", "method": {"name": "r²SCAN+rVV10, with Bader's analysis of the density", "program": "our DFT code", "known_error": "In our tests on over 100 crystals, our DFT code's and VASP's mean charges of an element differed by 0.01 e in the median, and by about 0.3 e at most, in perchlorates, where our DFT code's match a calculation with all the electrons."}, "notes": ["Sites are numbered by element in the order of the structure's list, and are given only where an element's atoms differ by 0.05 e or more.", "A Bader charge is not an oxidation state: in a salt it's usually smaller, and in an alloy it also counts how the atoms share the space.", "Our own script averages the atoms' charges, and gives any maximum of the density on a bond between two like atoms of a non-metal or metalloid to those atoms.", "The values leave out spin–orbit coupling.", "The remaining notes are on the crystal's structure and ground state.", "The ground state's two gaps alone don't show whether spin–orbit coupling has inverted the bands.", "Without spin–orbit coupling, the gap in r²SCAN+rVV10 of a compound of Pb, Bi or Po can be far wider than the real one, as it is in PbTe and Bi₂Te₃.", "With spin–orbit coupling a gap in r²SCAN+rVV10 is usually too narrow, unless the bands are inverted, so it needn't be nearer the real one than the gap without."], "values": {"mean_charges_e": {"Pb": 1.03, "Sn": 1.03, "S": -1.03}, "charges_of_unlike_sites_e": {"Sn1": 1.06, "Sn2": 1.0, "Sn3": 1.04}, "mean_basin_volumes_Å3": {"Pb": 23.7, "Sn": 22.4, "S": 26.4}}, "structure": {"cell": {"a": 6.223, "b": 4.066, "c": 8.326, "beta": 111.25}, "sites": [["Pb", "1a", 0, 0, 0], ["Sn", "1a", 0.4807, 0, 0.5035], ["Sn", "1b", 0.4383, 0.5, 0.9548], ["Sn", "1b", 0.922, 0.5, 0.4535], ["S", "1a", 0.1705, 0, 0.6488], ["S", "1a", 0.6711, 0, 0.1512], ["S", "1b", 0.2183, 0.5, 0.3004], ["S", "1b", 0.7113, 0.5, 0.7886]], "relaxed_in": "r²SCAN+rVV10", "starting_structure": "a calculated one from the Alexandria database"}, "ground_state": {"method": "r²SCAN+rVV10", "program": "our DFT code", "energy_above_hull_meV_per_atom": 17, "magnetic_order": "none"}, "run_times": {"this_property": ["Our DFT code, r²SCAN+rVV10 single point with Bader charges (8 atoms, 200 k-points): 52 s on 4 vCPUs (Intel Xeon)."]}}